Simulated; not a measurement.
{"formula": "Ba8IrAg2", "space_group": "C2/m", "property": "orbital make-up of the electronic states", "method": {"name": "r²SCAN+rVV10, with Löwdin's projections of the states", "program": "our DFT code", "known_error": "In our tests on 61 crystals, our DFT code and VASP agreed within 0.05 eV on a centre and 1 point on a share nine times in ten, but another choice of orbitals often changes a share by 10 to 60% of itself, and typically moves a centre by 0.1 eV, or by 0.3 for an early metal's d and 0.7 for a metal's p."}, "notes": ["Our DFT code projects the states on free atoms' orbitals, made orthogonal by Löwdin's method, and our own script averages over energy, so counts and shares are approximate.", "A shell's centre is the mean energy of the middle 80% of its filled states, over all its element's atoms, and its marks are the means around their 10% and 90% points. Its count includes its share of the bonds, so a formally empty shell has one too.", "Energies are from the Fermi level, and states are counted down to −12 eV, or −17 for Ba 5p. A shell may have gaps between its marks, so its centre is a mean and needn't be a level. Weight in a distant band can pull a mark far out, and the centre too.", "Densities of states are of both spins, and are converged to about 5%, except beside narrow peaks and in dips. Those at the Fermi level are averaged over about 0.1 eV, so beside a steep edge they take in its tail.", "The rest of the states lies in shells that aren't named, such as most elements' outer s, or in no orbital, as between the atoms. Most metals' empty p shells aren't projected on, so their neighbours' counts and shares take in part of that weight.", "The empty d shell of Ba is projected on for the shares, and not for the counts.", "The d shell of Ba is wide enough to take in part of the neighbours' states, so its weight at the Fermi level can be too high.", "These states are calculated without spin–orbit coupling, which would split Ba 5p and Ir 5d.", "The remaining notes are on the crystal's structure and ground state.", "r²SCAN+rVV10 can give a metal moments that are too large, or that the real one lacks, and can choose the wrong order."], "caution": "The crystal's structure or ground state is in some doubt; see the notes after the results.", "values": {"filled_shells": {"Ba 5p": {"electrons_per_atom": 6.0, "centre_eV": -14.41, "lower_mark_eV": -14.9, "upper_mark_eV": -14.1}, "Ir 5d": {"electrons_per_atom": 8.8, "centre_eV": -2.16, "lower_mark_eV": -2.4, "upper_mark_eV": -1.9}, "Ag 4d": {"electrons_per_atom": 9.9, "centre_eV": -4.94, "lower_mark_eV": -5.4, "upper_mark_eV": -4.6}}, "states_at_the_fermi_level_per_eV_per_atom": 0.66, "mean_states_per_eV_per_atom_in_ranges_from_the_fermi_level": {"−1.5 to 0 eV": 0.66, "−0.3 to 0 eV": 0.72, "0 to 0.3 eV": 0.84, "0 to 1.5 eV": 1.36}, "shares_at_the_fermi_level_percent": {"Ba 5d": 74, "Ir 5d": 1, "Ag 4d": 1, "the rest": 24}, "states_at_the_fermi_level_per_eV_per_atom_of_its_element": {"Ba 5d": 0.68, "Ir 5d": 0.11, "Ag 4d": 0.019}}, "structure": {"cell": {"a": 15.195, "b": 8.387, "c": 8.605, "beta": 90.89}, "sites": [["Ba", "4i", 0.1934, 0, 0.8984], ["Ba", "4i", 0.2953, 0, 0.4086], ["Ba", "8j", 0.0384, 0.2459, 0.2403], ["Ir", "2a", 0, 0, 0], ["Ag", "4i", 0.0918, 0, 0.5442]], "relaxed_in": "r²SCAN+rVV10", "starting_structure": "a calculated one from the Alexandria database"}, "ground_state": {"method": "r²SCAN+rVV10", "program": "our DFT code", "energy_above_hull_meV_per_atom": 52, "magnetic_order": "ferromagnetic", "kind_of_order_is_decided_in_this_method": false}, "notes_on_the_results": {"notes": ["Within 1.5 eV of the Fermi level the density of states, per eV and atom and averaged over about 0.1 eV, is highest (1.67) at +1.30 eV. Within 1.5 eV of the Fermi level it is lowest (0.18) at the lower end of that range.", "The remaining notes are on the crystal's structure and ground state.", "The magnetic order is undecided, since no order with opposed spins was tried."]}, "run_times": {"this_property": ["Our DFT code, r²SCAN+rVV10 single point with density of states, 2 runs (11 atoms, 100 k-points, 648-point k-mesh for the density of states, spin-polarised): 3.2 to 3.6 min each on 16 vCPUs (AMD EPYC).", "Of these, the runs added for the analysis of the shells (methods run: r²SCAN+rVV10) used 58 vCPU-minutes.", "Of these, the runs added for the analysis of the Fermi level (methods run: r²SCAN+rVV10) used 51 vCPU-minutes.", "A calculation may also rest on runs that weren't added for it."]}}